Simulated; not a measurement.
{"formula": "C13H12MnN8", "space_group": "P-1", "property": "refractive index and optical absorption", "method": {"name": "r²SCAN+rVV10 by independent particles, moved to HSE06's gap, without excitons, local fields, phonons or spin–orbit coupling", "program": "dft", "known_error": "We have no test on magnets, and in our tests on 54 other crystals with direct gaps over 1.2 eV, it missed the refractive index measured below the gap by 3% on average."}, "notes": ["The onsets share the error of HSE06's gap. We have no test on such magnets, and in our tests on 44 magnetic insulators of 3d metals HSE06 missed the measured gap by 0.7 eV on average.", "The remaining notes are on the crystal's structure and ground state.", "r²SCAN makes azides too stable beside N₂. So an azide can seem stable though the real one would release energy by giving off N₂.", "Without a U, the gap in r²SCAN+rVV10 of a compound with moments on an open d shell can be several times too narrow.", "r²SCAN+rVV10 can choose the wrong magnetic order, or give one to a crystal that really has none."], "caution": "Some of these results are doubtful; see the notes after them.", "values": {"refractive_index_at_long_wavelengths": 1.91, "electronic_permittivity": 3.65, "refractive_index_at_589_nm": 2.01, "refractive_index_at_589_nm_by_polarisation": {"at 43° from a": 1.61, "at 46° from b": 2.12, "at 49° from b": 2.23}, "birefringence_at_long_wavelengths": 0.444, "birefringence_at_589_nm": 0.623, "abbe_number": null, "onset_of_direct_absorption_at_1_per_μm_eV": 2.02, "onset_above_band_gap_eV": 0.09, "onset_of_direct_absorption_at_10_per_μm_eV": 3.62, "direct_absorption_at_589_nm_per_μm": 0.045, "efficiency_of_an_ideal_solar_cell_0.5_μm_thick_by_direct_absorption_percent": 10.7}, "structure": {"cell": {"a": 7.169, "b": 9.888, "c": 10.037, "alpha": 99.16, "beta": 89.65, "gamma": 104.86}, "sites": [["Mn", "2i", 0.2184, 0.1215, 0.4778], ["C", "2i", -0.0653, 0.6551, 0.8633], ["C", "2i", 0.045, 0.2454, 0.2247], ["C", "2i", 0.0705, 0.8921, 0.8145], ["C", "2i", 0.0325, 0.6953, 0.9879], ["C", "2i", 0.1758, 0.4064, 0.4157], ["C", "2i", 0.175, 0.9309, 0.9373], ["C", "2i", 0.153, 0.8313, 0.0242], ["C", "2i", 0.2683, 0.4452, 0.5494], ["C", "2i", 0.3071, 0.0766, 0.9748], ["C", "2i", 0.2979, 0.5832, 0.6184], ["C", "2i", 0.3965, 0.374, 0.7274], ["C", "2i", 0.3758, 0.615, 0.7493], ["C", "2i", 0.4251, 0.5084, 0.8044], ["N", "2i", 0.0525, 0.8984, 0.4145], ["N", "2i", 0.1117, 0.8004, 0.3633], ["N", "2i", 0.136, 0.2774, 0.354], ["N", "2i", 0.1671, 0.705, 0.3138], ["N", "2i", 0.3187, 0.3421, 0.6026], ["N", "2i", 0.3791, 0.063, 0.6303], ["N", "2i", 0.4271, 0.0862, 0.33], ["N", "2i", 0.4755, 0.9881, 0.6481], ["H", "2i", 0.1581, 0.451, 0.1647], ["H", "2i", 0.0813, 0.9684, 0.7465], ["H", "2i", 0.0144, 0.6213, 0.0589], ["H", "2i", 0.1385, 0.4911, 0.3728], ["H", "2i", 0.2395, 0.1568, 0.9495], ["H", "2i", 0.2276, 0.8614, 0.1223], ["H", "2i", 0.2601, 0.663, 0.5693], ["H", "2i", 0.3454, 0.0993, 0.0825], ["H", "2i", 0.4404, 0.0856, 0.9193], ["H", "2i", 0.5118, 0.4706, 0.0943], ["H", "2i", 0.4369, 0.2885, 0.7655], ["H", "2i", 0.3983, 0.7211, 0.8056]], "relaxed_in": "r²SCAN+rVV10", "starting_structure": "a measured one from the Crystallography Open Database"}, "ground_state": {"method": "r²SCAN+rVV10", "program": "dft", "energy_above_hull_meV_per_atom": 265, "magnetic_order": "antiferromagnetic"}, "notes_on_the_results": {"notes": ["Every transition is moved up by 1.12 eV, which makes the least direct gap 1.94 eV, as in HSE06. That is also its band gap.", "The transition across r²SCAN+rVV10's least direct gap is forbidden or nearly so: its Kane energy 2|p|²/m is under 0.01 eV. The first transition at that point whose mean Kane energy is 1 eV or more lies 1.70 eV higher.", "Some polarisation reaches 1 per μm at 1.95 eV, and each has done so by 2.43 eV. But they don't all reach it at once until 3.33 eV.", "Up to 9 eV, the mean ε₂, smoothed by 0.1 eV, has peaks of 4.3 at 3.8 eV, 3.7 at 5.9 eV and 4.5 at 6.4 eV.", "Light of 589 nm lies above the direct gap, so the index there is the real part of a complex one, which we haven't tested and which can change fast with the wavelength. The mean index rises by 0.0236 from 656 to 486 nm, for an Abbe number of 42.9, which doesn't count, since the crystal absorbs at or near those wavelengths.", "Sunlight (AM1.5G) offers 16.1 mA/cm² above the band gap of 1.94 eV, of which a film 500 nm thick on a mirror, with no reflection at its front, absorbs 7.2. With only the radiative loss of a perfect absorber with that gap, a film's efficiency would be 10.7%. That is as uncertain as the absorption near the edge.", "The shift exceeds the gap that it corrects, so the strength of the absorption near the edge is uncertain. Where that absorption is strong, the index is uncertain too, even at long wavelengths. In a magnet one shift for all transitions is crude, and those within an ion's own shell, which colour many such crystals, are missing. Local fields would lower the index and the absorption most for light polarised perpendicular to its chains.", "The remaining notes are on the crystal's structure and ground state.", "The crystal's relaxation moved far from the starting structure.", "Its volume ends 8% smaller than in the measured structure from which it began. The calculation leaves out thermal and zero-point expansion."]}, "run_times": {"this_property": ["HSE06 single point with band energies (136 atoms, 8 k-points, bands at 2 k-points, spin-polarised): 3.4 min on 32 vCPUs (AMD EPYC).", "r²SCAN+rVV10 single point with independent-particle optics (136 atoms, 36 k-points, 585 bands, k·p interpolation between the k-points, spin-polarised): 6.2 min on 16 vCPUs (AMD EPYC).", "r²SCAN+rVV10 single point with independent-particle optics (136 atoms, 36 k-points, 1 k-point for the optics, 181 empty bands, spin-polarised): 12 min on 16 vCPUs (AMD EPYC).", "Together these used 6.7 vCPU-hours."]}}